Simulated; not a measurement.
{"material": "amorphous Al₉₀Si₁₀ oxynitride with 27% N", "nominal_atomic_percent": {"Al": 38.04, "N": 15.59, "O": 42.14, "Si": 4.23}, "how_its_cells_were_made": "The learned potential PET-MAD-S 1.6 cooled 6 melts of about 98 atoms (starting temperature 3500 to 4000 K) at 77 to 87 K/ps, with its pressure corrected to DFT's, to 45% of their starting temperature, and then to 300 K in a few ps. VASP, in r²SCAN+rVV10 without spin, then relaxed each glass's atoms and volume at 0 K. Springs kept the hot anions from pairing. So fast a quench leaves more disorder than a real glass has, and the composition may really crystallise or unmix.", "cell": "Number 4 of 6. One cell's values scatter about the glass's.", "atoms_in_the_cell": {"Al": 37, "N": 15, "O": 41, "Si": 4}, "structure": {"method": "A learned potential's quench, last relaxed in r²SCAN+rVV10 by our DFT code.", "cubic_cell_side_angstrom": 10.271, "positions_angstrom": {"Al": [[9.92, 3.27, 3.25], [5.68, 2.3, 9.53], [2.7, 7.25, 3.84], [6.36, 6.78, 10.03], [7.87, 0.75, 7.51], [4.65, 4.86, 7.8], [8.57, 6.46, 6.95], [10.16, 0.94, 4.36], [7.02, 9.73, 9.71], [7.65, 8.16, 1.83], [5.54, 7.26, 7.34], [8.78, 3.2, 0.68], [0.86, 8.32, 6.12], [2.5, 1.89, 2.82], [10.22, 2.51, 8.73], [0.48, 5.63, 5.35], [9.72, 5.86, 2.26], [3.38, 1.12, 10.26], [3.91, 4.67, 2.24], [9.66, 8.52, 9.01], [6.53, 4.89, 5.5], [9.19, 3.39, 6.24], [5.55, 0.25, 1.76], [6.84, 8.88, 5.52], [5.46, 2.75, 3.33], [3.65, 9.96, 5.23], [8.95, 5.97, 9.86], [7.93, 0.92, 2.46], [5.1, 7.79, 2.92], [2.84, 9.63, 2.36], [4.88, 2.68, 6.49], [4.06, 8.6, 10.08], [0.28, 0.48, 1.03], [1.97, 10.15, 7.78], [1.25, 4.61, 0.38], [7.58, 3.86, 8.4], [10.18, 8.8, 3.27]], "N": [[6.2, 0.67, 8.52], [7.99, 4.77, 6.59], [0.36, 6.27, 0.7], [2.09, 0.79, 1.31], [6.22, 6.84, 1.67], [3.55, 9.96, 8.87], [7.24, 9.91, 1.26], [9.63, 0.18, 2.68], [5.77, 3.44, 7.94], [8.71, 2.36, 7.67], [4.92, 1.58, 0.8], [1.38, 1.6, 7.85], [4.41, 9.05, 1.63], [4.35, 0.98, 6.35], [1.58, 8.19, 2.55]], "O": [[5.7, 4.21, 2.22], [6.55, 8.48, 3.82], [7.28, 5.58, 9.19], [8.16, 7.62, 0.13], [3.33, 3.8, 7.04], [9.48, 6.86, 8.41], [3.69, 3.13, 3.16], [9.32, 4.21, 9.52], [3.92, 8.45, 4.23], [1.81, 6.82, 5.24], [8.22, 5.12, 1.57], [2.62, 7.65, 0.01], [2.87, 4.65, 0.94], [3.12, 0.49, 3.72], [9.79, 7.07, 5.84], [0.2, 9.5, 4.89], [9.18, 2.39, 4.77], [4.82, 6.35, 8.76], [3.9, 6.23, 3.07], [0.31, 9.0, 0.27], [8.42, 2.61, 2.34], [0.64, 8.94, 7.81], [7.19, 7.55, 6.7], [9.09, 7.52, 2.75], [0.18, 3.81, 1.57], [5.8, 8.39, 9.48], [1.39, 3.81, 9.05], [7.24, 2.97, 10.06], [2.38, 9.34, 6.23], [7.07, 5.53, 3.96], [10.18, 5.04, 3.75], [0.46, 4.23, 6.31], [1.02, 2.18, 3.67], [5.68, 3.36, 5.02], [9.8, 1.71, 0.04], [5.16, 8.9, 6.73], [7.72, 0.01, 5.94], [3.61, 2.46, 9.14], [5.2, 5.81, 6.33], [8.46, 9.75, 8.7], [6.26, 1.18, 3.2]], "Si": [[1.27, 7.7, 0.86], [4.84, 0.05, 7.69], [6.81, 5.42, 2.39], [2.42, 2.9, 8.12]]}}, "density": {"method": "The volume that VASP's r²SCAN+rVV10 gave after the learned potential's quench.", "known_error": "It was 4% from the measured density (root mean square) in 45 oxide glasses and dense films.", "g_per_cm3": 3.03}, "thermal_conductivity": {"method": "Calculated by the harmonic theory of Allen and Feldman, in r²SCAN+rVV10 without spin, by our plane-wave PAW DFT code. That relaxed the cell's atoms again at its volume, to 0.003 eV/Å, and found its force constants by perturbation theory, at 500 eV and Γ. They were interpolated to 4×4×4 wavevectors, with the long-ranged forces of the Born charges. A mode's diffusivity sums its couplings to the others by the heat flux, and we gave that sum's delta function a Gaussian's standard deviation of 1.7 meV, which is four spacings of the lower half of the modes. The modes have Bose–Einstein statistics, and the structure is frozen at every temperature. Anharmonicity, the long free paths of sound waves, any electrons' heat and a film's interfaces are left out.", "known_error": "It usually reads low, and it failed its check on films. For about 55 bulk oxide glasses at room temperature, it gave a median 0.8 of the measured value, and 0.65 to 1.1 for eight in ten. About a quarter of those were measured as diffusivities, which we multiplied by our own heat capacities. For 19 oxide and nitride films the median was 0.8 too, but that range was 0.5 to 1.6, and it predicted the changes between one laboratory's films no better than assuming none. In–Zn and In–Ga–Zn oxides read 0.45 to 0.75, and no oxide of Hf or Zr could be checked. Other temperatures are nearly unchecked, and the cold values can be much lower still, as Si₃N₄'s was at 100 K.", "at_300_k_w_per_m_k": 1.37, "along_x_y_and_z_at_300_k_w_per_m_k": [1.28, 1.52, 1.31], "by_temperature_w_per_m_k": {"100 K": 0.507, "150 K": 0.814, "200 K": 1.05, "250 K": 1.24, "300 K": 1.37, "400 K": 1.55, "500 K": 1.65, "600 K": 1.71}}, "dielectric_response": {"method": "Perturbation theory in r²SCAN+rVV10 by our DFT code, on a shifted 2×2×2 mesh, with the ions' part from the harmonic modes at Γ. One soft mode can dominate that part in a cell.", "known_error": "These weren't themselves checked against measurements. In 356 oxide cells both constants were a median 2% above those of a method in VASP, whose static constant erred by about 25% against measured oxides. That one was 1.6 to 1.8 times too high for five of nine films with much La or Zr, and only 0.4 to 0.6 of the four highest measured constants, those of Nb₂O₅, SrTa₂O₆, LaLuO₃ and a bismuth borate.", "electronic_dielectric_constant": 3.11, "static_dielectric_constant": 8.63, "mean_born_charges_e": {"Al": 2.68, "N": -2.21, "O": -1.91, "Si": 3.04}}, "run_times": ["r²SCAN+rVV10 relaxation, perturbation theory with a field and Allen–Feldman sums in our DFT code (97 atoms): 311 s on 16 vCPUs (AMD EPYC)."]}